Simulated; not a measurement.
{"formula": "La3AuAl3", "space_group": "C2/m", "property": "Mössbauer parameters", "of": {"nucleus": "197Au"}, "method": {"name": "r²SCAN", "program": "dft", "known_error": "Those of linear gold(I) were 11 to 38% too small, and those of square-planar gold(III) up to 1.9 mm/s off, most of all where the measured one is near zero."}, "notes": ["Spin–orbit coupling is left out, which can move the gradients at and beside Au. In our tests it moved some heavy elements' by next to nothing, and Bi's in Bi₂Se₃ by over half.", "The line was fitted to shifts from −1.47 to +2.45 mm/s, so one outside that range may be further off."], "values": {"sites": {"Au": {"isomer_shift_mm_per_s": null, "quadrupole_splitting_mm_per_s": 1.77, "Vzz_1e21_V_per_m2": 16.5, "asymmetry": 0.28, "Vzz_axis": "towards a neighbouring Al"}}}, "structure": {"cell": {"a": 11.209, "b": 4.71, "c": 15.424, "beta": 112.26}, "sites": [["La", "4i", 0.039, 0, 0.3805], ["La", "4i", 0.1043, 0, 0.9237], ["La", "4i", 0.2494, 0, 0.2341], ["Au", "4i", 0.2453, 0, 0.6047], ["Al", "4i", 0.3656, 0, 0.4642], ["Al", "4i", 0.3975, 0, 0.9213], ["Al", "4i", 0.4536, 0, 0.7678]], "relaxed_in": "r²SCAN", "starting_structure": "a guess, made by putting other elements into a known structure and scaling its cell"}, "ground_state": {"method": "r²SCAN", "program": "dft", "energy_above_hull_meV_per_atom": 60, "magnetic_order": "none"}, "notes_on_the_results": {"notes": ["The parameters are for atoms at rest. Velocities are for the γ ray of 77.3 keV. The splitting has the sign of eQVzz, for the ground level's tabulated quadrupole moment Q of +547 mb (Stone, IAEA, INDC(NDS)-0833, 2021).", "At Au the isomer shift comes out as +4.60 mm/s.", "By Löwdin's projections in the DFT code, Au's d orbitals hold 9.54 electrons, and dxy + dx²−y² − (dxz + dyz)/2 − dz² is −0.03, with z along the axis of Vzz. These counts move charge from anions to cations, so they compare only between sites with like neighbours, and to about 0.03 electron. A positive imbalance makes Vzz more positive, but uneven p orbitals, which aren't counted, often outweigh it.", "The isomer shift is against a source in Pt, from the density at the nucleus by a straight line that is fitted to the measured shifts of 12 sites. It misses those by nearly a fifth of their range, so the shift isn't given as a value."]}, "run_times": {"this_property": ["r²SCAN single point with electric field gradients (14 atoms, 540 k-points): 4.3 min on 4 vCPUs (Intel Xeon).", "r²SCAN single point with electric field gradients on a coarser k-mesh as a check (14 atoms, 288 k-points): 2.5 min on 4 vCPUs (Intel Xeon).", "r²SCAN single point (14 atoms, 288 k-points): 25 s on 16 vCPUs (AMD EPYC).", "Together these used 34 vCPU-minutes."]}}